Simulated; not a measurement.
{"formula": "La4MgAg", "space_group": "P4/mmm", "property": "magnetic ground state among collinear orders", "method": {"name": "r²SCAN", "program": "dft", "known_error": "On metals with no moment on V to Ni or in an f shell in our tests, it told rightly whether a magnet has a net moment or is an antiferromagnet in 4 of 7, gave moments to 7 of 18 that have no magnetic order, and made weak magnets' moments several times too large. Its competing phases and elements may have used any of our builds. Put on one zero, their energies agreed within 0.13 meV per atom in nine of ten, but about one magnetic run in fifty ended in another state."}, "notes": ["The moments are spins alone, and a site's is that within a sphere whose radius is about 0.4 of its atom's shortest bond.", "A label such as La1 counts that element's sites, in the structure's order.", "The polarisation is averaged over about 0.1 eV.", "r²SCAN can give a metal moments that are too large, or that the real one lacks, and can choose the wrong order."], "caution": "Some of these results are doubtful; see the notes after them.", "structure": {"cell": {"a": 3.883, "c": 12.933}, "sites": [["La", "2g", 0, 0, 0.358], ["La", "2h", 0.5, 0.5, 0.1592], ["Mg", "1a", 0, 0, 0], ["Ag", "1d", 0.5, 0.5, 0.5]], "relaxed_in": "r²SCAN", "starting_structure": "a calculated one from the Alexandria database"}, "values": {"magnetic_order": "ferromagnetic", "kind_of_order_is_decided_in_this_method": false, "net_moment_μB_per_formula_unit": 1.77, "magnetisation_T": 0.11, "site_moments_μB": {"La1": 0.25, "La2": 0.2, "Mg": -0.09, "Ag": -0.04}, "spin_polarisation_at_fermi_level_percent": 1, "list_of_orders": [{"order": "parallel spins", "energy_meV_per_magnetic_atom": 0}, {"order": "spins opposed in none of the La1–La1 pairs at 3.67 Å and all of the La2–La2 pairs at 4.12 Å", "energy_meV_per_magnetic_atom": 11.0}, {"order": "spins opposed in all of the La1–La1 pairs at 3.67 Å and none of the La2–La2 pairs at 4.12 Å", "energy_meV_per_magnetic_atom": 21}]}, "ground_state": {"method": "r²SCAN", "program": "dft", "energy_above_hull_meV_per_atom": 12}, "notes_on_the_results": {"notes": ["A rougher run with slight opposed spins ended close enough in energy to parallel spins that those may not be the lowest, so the kind of order isn't decided.", "By their coarse meshes of k-points, the list's energies can be several meV off.", "This is the lowest state found from 17 collinear starts. The list's distances and energies, per La, are from rougher runs with fewer k-points, on the structure relaxed from parallel spins. With the two compared states relaxed and with the full k-points, the best other state of short period (spins opposed in all of the La1–La1 pairs at 3.67 Å and all of La2–La2 at 4.12 Å) lies 25 meV per La higher. An order that turns over less often, as with two layers up and two down, or unevenly, as with one spin in four, lies closer to parallel spins, at +11.3 meV per La with the full k-points, but isn't counted as the best other state. At least one more order whose period is longer than the shortest in its direction lies closer too, and isn't counted either. The list leaves out further states, from +28 up. One rougher run, whose opposed spins are slight within the atomic spheres, ended 11.6 meV per La above parallel spins, and isn't counted among the other states. So parallel spins may lead by less or not at all."]}}